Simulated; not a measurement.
{"formula": "K2AgIn3Se6", "space_group": "C2/c", "property": "relaxed structure and ground state", "method": {"name": "AM05", "program": "VASP 6.6.1", "in_general": "The crystal is relaxed with density functional theory in VASP, a plane-wave PAW code, using AM05, a GGA functional, with spin. DFT starts from a learned potential's guess (PET-MAD or PET-OMat) where that lies near the starting structure, and from the starting structure too where the guess goes far. A few collinear magnetic orders are tried wherever a moment survives, and the relaxation keeps the starting symmetry unless such an order lowers it. All this is at 0 K, for perfectly ordered crystals, without zero-point energy, spin–orbit coupling, a Hubbard U or long-range dispersion forces. VASP gives the energies, forces and stresses, and our own optimiser moves the atoms and the cell, with the stress corrected for the finite cutoff."}, "structure": {"cell": {"a": 11.763, "b": 11.744, "c": 21.523, "beta": 98.16}, "sites": [["K", "8f", 0.0676, 0.1762, 0.0827], ["K", "8f", 0.1537, 0.4517, 0.4172], ["Ag", "4e", 0, 0.0635, 0.25], ["Ag", "4e", 0, 0.5655, 0.25], ["In", "8f", 0.0355, 0.1851, 0.8872], ["In", "8f", 0.2141, 0.4362, 0.6135], ["In", "8f", 0.2463, 0.1858, 0.7499], ["Se", "8f", 0.0467, 0.3349, 0.5415], ["Se", "8f", 0.1002, 0.4276, 0.1765], ["Se", "8f", 0.1161, 0.053, 0.6755], ["Se", "8f", 0.139, 0.2004, 0.3239], ["Se", "8f", 0.1556, 0.0362, 0.9588], ["Se", "8f", 0.1543, 0.3177, 0.8246]], "relaxed_in": "AM05", "starting_structure": "a calculated one from the Materials Project", "before_relaxation": {"space_group": "C2/c", "cell": {"a": 11.748, "b": 11.724, "c": 21.384, "beta": 98.1}, "sites": [["K", "8f", 0.0699, 0.1773, 0.0831], ["K", "8f", 0.1549, 0.4498, 0.4168], ["Ag", "4e", 0, 0.0625, 0.25], ["Ag", "4e", 0, 0.5653, 0.25], ["In", "8f", 0.0351, 0.1862, 0.8886], ["In", "8f", 0.2146, 0.4369, 0.6117], ["In", "8f", 0.2471, 0.186, 0.75], ["Se", "8f", 0.0483, 0.334, 0.5393], ["Se", "8f", 0.1006, 0.4261, 0.1748], ["Se", "8f", 0.1171, 0.0544, 0.6744], ["Se", "8f", 0.1397, 0.201, 0.3254], ["Se", "8f", 0.1564, 0.0385, 0.9609], ["Se", "8f", 0.1556, 0.3175, 0.8257]]}}, "values": {"volume_Å3_per_atom": 30.66, "density_g_per_cm3": 4.53, "formation_energy_eV_per_atom": -0.735, "band_gap_eV": 1.13, "least_direct_gap_eV": 1.13, "magnetic_order": "none"}, "notes_on_the_results": {"notes": ["Relaxed K₂AgIn₃Se₆: space group C2/c, 48 atoms in the primitive cell, 30.66 Å³ per atom, 4.53 g/cm³", "Neighbours: K1 and K2 have 7 Se at 3.35 to 3.64 Å. Ag1 and Ag2 have 4 Se at 2.63 to 2.66 Å [AgSe₄ tetrahedron, angles 105 to 117°]. In1, In2 and In3 have 4 Se at 2.58 to 2.61 Å [InSe₄ tetrahedron, angles 100 to 119°]. Se1 and Se5 have 2 In at 2.61 Å (105 to 106° apart) and 3 K at 3.38 to 3.64 Å. Se2, Se3, Se4 and Se6 have 2 In at 2.58 to 2.60 Å, 1 Ag at 2.63 to 2.66 Å and 2 K at 3.35 to 3.59 Å.", "Formation energy: −0.735 eV per atom, from bcc K (space group Im-3m), fcc Ag (space group Fm-3m), tetragonal In (space group I4/mmm) and trigonal Se (space group P3_121).", "Magnetism: no moments survive from a start with parallel spins.", "Band gap (AM05): 1.13 eV, direct, at Γ."]}, "run_times": {"this_calculation": ["The learned potential PET-MAD, first guess at the structure, which DFT may not use (48 atoms): 10 s on 4 vCPUs (AMD EPYC).", "VASP, AM05 single point, 2 runs (48 atoms): 16 min (9 k-points, spin-polarised, light settings) and 21 min (16 k-points) on 32 vCPUs (AMD EPYC).", "The learned potential PET-OMat, finite-difference Hessian to precondition DFT's relaxation (48 atoms): 16 s on 4 vCPUs (AMD EPYC).", "VASP, AM05 relaxation (48 atoms, 9 k-points, 4 steps): 26 min on 32 vCPUs (AMD EPYC).", "VASP, AM05 single point with band energies (48 atoms, 9 k-points, bands at 45 k-points): 82 min on 32 vCPUs (AMD EPYC).", "Together these used 77 vCPU-hours."]}}